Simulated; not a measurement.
{"formula": "CdTe", "space_group": "F-43m", "property": "point defect", "of": {"defect": "N on Te's site"}, "method": {"name": "HSE06 supercell at one k-point, with the atoms relaxed from where r²SCAN+rVV10 left them after a search in PBEsol, and corrected for its size, with r²SCAN+rVV10's changes of energy in a larger supercell of 128 atoms", "program": "VASP 6.6.1, with our DFT code for the band gap and the permittivities, and pydefect 0.10.1 for the correction", "known_error": "Only two deep acceptors' levels were checked, which were 0.06 and 0.13 eV deeper than measured; those tests had no larger supercell and no relaxation in the hybrid."}, "notes": ["Charges from +1 to −1 were calculated, in a supercell of 54 atoms whose images lie 13.8 Å apart. There, at one mean-value k-point, away from Γ, VASP relaxed eight defect structures with PBEsol, and then, with r²SCAN+rVV10, the best at each charge that the defect held. A relaxation stops, often at its first step in the second functional, once it is predicted to gain under 4 meV more in the first or 8 meV in the second, and that gain is counted. One that runs out of steps may have up to 50 meV left. The size correction (after Kumagai and Oba) uses a static permittivity of 10.5.", "Only the nearest neighbours are listed, so longer bonds may be left out.", "A shallow level's depth isn't the hybrid's own, since the model takes its mass and permittivity from the study in r²SCAN.", "The remaining notes are on the crystal's structure and ground state.", "Without spin–orbit coupling, a narrow gap in r²SCAN+rVV10 of a compound of Sb, Te, Hg or Tl can be too wide as well as too narrow.", "With spin–orbit coupling a gap in r²SCAN+rVV10 is usually too narrow, so it needn't be nearer the real one than the gap without."], "caution": "Some of these results are doubtful; see the notes after them.", "structure": {"cell": {"a": 6.52}, "sites": [["Cd", "4a", 0, 0, 0], ["Te", "4c", 0.25, 0.25, 0.25]], "relaxed_in": "r²SCAN+rVV10", "starting_structure": "a measured one from the Crystallography Open Database"}, "values": {"host_band_gap_eV": 1.57, "stable_charges": [0, -1], "transition_levels": [{"charges": "0/-1", "above_valence_band_eV": 0.07, "below_conduction_band_eV": 1.5, "kind": "shallow acceptor"}]}, "measured": ["Measured on CdTe (F-43m): defect level above the valence band 56 meV, or 0.056 eV (for N, acceptor, photoluminescence).", "Measured on CdTe (F-43m): defect level above the valence band 56 meV (for N, acceptor, photoluminescence).", "Measured on CdTe (F-43m): defect level above the valence band 56 meV (for N, acceptor, Te site, photoluminescence).", "Measured on CdTe (F-43m): defect level above the valence band 57 meV (for N, acceptor, Te site, hole concentration 2.75e17 cm-3, C-V and photoluminescence)."], "ground_state": {"method": "r²SCAN+rVV10", "program": "our DFT code", "energy_above_hull_meV_per_atom": 0, "magnetic_order": "none"}, "notes_on_the_results": {"notes": ["VASP then relaxed the perfect cell and four of the defect's structures in HSE06, on the same lattice but without dispersion forces. The perfect cell's atoms hardly moved. The valence-band top is the perfect cell's highest level, moved by r²SCAN's step from its k-point to the true top, and the gap of 1.6 eV is HSE06's by our DFT code. These values leave out spin–orbit coupling, which narrows the ground state's gap by 0.26 eV.", "With r²SCAN+rVV10, VASP also relaxed the states that are stable or nearly so in a larger supercell, of 128 atoms whose images lie 18.4 Å apart, and corrected them likewise. That changed their energies by −0.15 eV at −1. HSE06 wasn't run in that cell, and its energies at those charges are given the same changes.", "As the Fermi level rises through the gap, the defect's charge goes from 0 to −1. (0/−1) is shallow: no deeper state of its hole was found, and a hydrogen-like model with a calculated band mass of 0.6 free-electron masses binds it by roughly 0.075 eV. No positive state was found to be stable in the gap (though the crossing (+1/−1) lies only 0.13 eV inside the valence band).", "Counting from the valence-band top, the study from r²SCAN+rVV10's energies, in the same gap, has (0/−1) shallow, about 0.075 eV from the valence-band top by a hydrogen-like model.", "At a charge of −1, it has 4 Cd at 2.20 Å, where Te had 4 Cd at 2.82 Å.", "At a charge of +1 it can rearrange, but the best such structure that was found misses being stable by 0.33 eV where it comes nearest: it has 1 Te at 2.15 Å and 3 Cd at 2.26 to 2.31 Å, where Te had 4 Cd at 2.82 Å, and lies 1.4 Å off the site, and one Te atom has moved 1.2 Å towards the defect's site.", "The defect's own relaxation in HSE06 gained 0.01 eV at +1, 0.01 eV at 0 and 0.00 eV at −1.", "These further numbers aren't settled. Another state at a charge of 0 isn't counted, since some of the charge is in a band. If it is counted, then by HSE06's own states, at +1, 0 and −1, (0/−1) lies 0.01 eV above the valence-band top. The energy of so spread a hole depends on the cell. At its one k-point, the perfect crystal's highest filled level lies 0.06 eV below the valence-band top, and the hole gains up to 0.07 eV by exchange with itself."]}, "run_times": {"this_property": ["Our DFT code, r²SCAN single point, 2 runs (2 atoms): 2 s (5×5×5 k-mesh) and 3 s (8×8×8 k-mesh) on 4 vCPUs (Intel Xeon 6975P-C).", "Our DFT code, r²SCAN single point with band energies, 3 runs (2 atoms): from 3 s (7×7×7 k-mesh, bands at 4 k-points) to 5 s (5×5×5 k-mesh, bands at 2 k-points) on 4 vCPUs, summing to 12 s.", "Our DFT code, HSE06 single point (2 atoms, 6×6×6 k-mesh): 4 s on 16 vCPUs (AMD EPYC).", "Our DFT code, r²SCAN DFPT Γ-point phonons, permittivity and Born charges with their ground state (2 atoms, 7×7×7 k-mesh, 10×10×10 k-mesh for the density and further k-points of its own for the field's response): 36 s on 4 vCPUs (AMD EPYC).", "pydefect, finite-size charge corrections, 10 runs: 2 to 3 s each on 4 vCPUs, summing to 21 s.", "Its runs, timed or not, include those on the perfect crystal, and the semilocal search for the defect's structures."]}}